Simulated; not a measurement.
{"formula": "Ag2CuBr4", "space_group": "I-42m", "property": "refractive index and optical absorption", "method": {"name": "r²SCAN+rVV10 by independent particles, moved to HSE06's gap, without excitons, local fields, phonons or spin–orbit coupling", "program": "dft", "known_error": "We have no test on magnets, and in our tests on 54 other crystals with direct gaps over 1.2 eV, it missed the refractive index measured below the gap by 3% on average."}, "notes": ["The onsets share the error of HSE06's gap. In our tests on 44 magnetic insulators of 3d metals, HSE06 missed the measured gap, mostly an edge of absorption, by 0.7 eV on average, and was usually too wide.", "The remaining notes are on the crystal's structure and ground state.", "r²SCAN binds monovalent Cu in halides too weakly against divalent Cu and the metal, by 0.3 to 0.5 eV for each Cu atom in our tests against measurement. So it makes the real CuCl, CuBr and CuI unstable, and halides with less Cu too stable.", "Without a U, the gap in r²SCAN+rVV10 of a compound with moments on an open d shell can be several times too narrow.", "r²SCAN+rVV10 can choose the wrong magnetic order, or give one to a crystal that really has none."], "caution": "Some of these results are doubtful; see the notes after them.", "structure": {"cell": {"a": 6.77, "c": 8.035}, "sites": [["Ag", "4d", 0, 0.5, 0.25], ["Cu", "2a", 0, 0, 0], ["Br", "8i", 0.2383, 0.2383, 0.0901]], "relaxed_in": "r²SCAN+rVV10", "starting_structure": "a calculated one from the Alexandria database"}, "values": {"refractive_index_at_long_wavelengths": 2.22, "electronic_permittivity": 4.91, "refractive_index_at_589_nm": 1.82, "refractive_index_at_589_nm_by_polarisation": {"across c": 1.88, "along c": 1.82}, "birefringence_at_long_wavelengths": 0.255, "birefringence_at_589_nm": 0.06, "abbe_number": null, "onset_of_direct_absorption_at_1_per_μm_eV": 1.59, "onset_above_band_gap_eV": 0.15, "onset_of_direct_absorption_at_10_per_μm_eV": 1.71, "direct_absorption_at_589_nm_per_μm": 15, "efficiency_of_an_ideal_solar_cell_0.5_μm_thick_by_direct_absorption_percent": 27.9}, "ground_state": {"method": "r²SCAN+rVV10", "program": "dft", "energy_above_hull_meV_per_atom": 49, "magnetic_order": "antiferromagnetic"}, "notes_on_the_results": {"notes": ["Every transition is moved up by 1.12 eV, which makes the least direct gap 1.49 eV, as in HSE06. The band gap in HSE06 is 1.44 eV, and without phonons nothing is absorbed between the two.", "The transition across r²SCAN+rVV10's least direct gap is forbidden or nearly so: its Kane energy 2|p|²/m is under 0.01 eV. No transition at that point up to 3.0 eV higher has a mean Kane energy of 1 eV.", "Some polarisation reaches 1 per μm at 1.55 eV, and at 1.64 eV all of them do, a spread of 0.09 eV. By axis, it is first reached at 1.56 eV across c and 1.64 eV along c.", "Up to 8 eV, the mean ε₂, smoothed by 0.1 eV, has peaks of 3.4 at 1.9 eV, 1.7 at 3.0 eV, 2.2 at 4.7 eV and 3.2 at 6.2 eV.", "Light of 589 nm lies above the direct gap, so the index there is the real part of a complex one, which we haven't tested and which can change fast with the wavelength. The mean index doesn't rise from 656 nm to 486, where it is 2.42 and 1.98, so it has no Abbe number.", "Sunlight (AM1.5G) offers 31.2 mA/cm² above the band gap of 1.44 eV, of which a film 500 nm thick on a mirror, with no reflection at its front, absorbs 26.7. With only the radiative loss of a perfect absorber with that gap, a film's efficiency would be 27.9%. That is as uncertain as the absorption near the edge.", "The shift exceeds the gap that it corrects, so the strength of the absorption near the edge is uncertain. Where that absorption is strong, the index is uncertain too, even at long wavelengths. In a magnet one shift for all transitions is crude, and those within an ion's own shell, which colour many such crystals, are missing.", "The order of its spins splits polarisations that the given structure makes alike, so the spread of the onsets is unsure, and the birefringence may owe something to that order.", "The remaining notes are on the crystal's structure and ground state.", "The crystal's relaxation moved far from the starting structure."]}, "run_times": {"this_property": ["HSE06 single point with band energies (14 atoms, 32 k-points, bands at 3 k-points, spin-polarised): 3.0 min on 16 vCPUs (Intel Xeon).", "r²SCAN+rVV10 single point with independent-particle optics (14 atoms, 96 k-points, 24-point k-mesh for the optics, 152 bands, k·p interpolation between the k-points, spin-polarised): 30 s on 16 vCPUs (AMD EPYC).", "r²SCAN+rVV10 single point with independent-particle optics (14 atoms, 96 k-points, 1 k-point for the optics, 19 empty bands, spin-polarised): 78 s on 16 vCPUs (Intel Xeon).", "Together these used 77 vCPU-minutes."]}}